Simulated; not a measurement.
{"formula": "Ba6ZrS8", "space_group": "Fm-3m", "property": "Seebeck coefficient against doping and temperature", "of": {"carriers": "electrons"}, "method": {"name": "Boltzmann equation at a constant relaxation time, on HSE06's bands with spin–orbit coupling, as our own script fitted them to its levels and r²SCAN's", "program": "The DFT code and BoltzTraP2 26.3.1", "known_error": "In our only tests with gaps over 1 eV in r²SCAN, on three oxides and TiCoSb, whose gaps reach 2.2 eV, it fell short of all 14 measured coefficients, typically by a third."}, "notes": ["BoltzTraP2 interpolated the bands from 36 k-points that symmetry leaves distinct, and misses further points near the edges by about 3 meV.", "Each mass is that of one parabolic band with as many electrons and the same conductivity or Seebeck coefficient.", "While one sign of carrier conducts, the coefficient depends on how the relaxation time changes with energy, and not on its length. The second set of values has scattering in proportion to the density of states, which in doped crystals missed measurements by more, nearly always falling short, and sometimes had the wrong sign.", "The highest power factor is sought among the dopings of 10¹⁷ to 10²¹ per cm³ that give the coefficient the carriers' own sign, and leave the Fermi level within 0.5 eV of the gap.", "Doping only moves the Fermi level in the static crystal's bands, which is crude at 10²¹ per cm³. Phonon drag and polarons are left out, and whether the crystal can be so doped or so heated isn't calculated.", "The remaining notes are on the crystal's structure and ground state.", "The gap in r²SCAN+rVV10 is typically 20 to 30% too narrow, by our tests."], "values": {"net_doping_per_cm3": [1e+18, 1e+19, 1e+20, 1e+21], "seebeck_coefficient_microvolt_per_K": {"300 K": [-544, -347, -164, -44], "600 K": [-635, -437, -244, -85], "900 K": [-686, -488, -292, -116]}, "seebeck_coefficient_with_scattering_by_density_of_states_microvolt_per_K": {"300 K": [-485, -290, -121, -17], "600 K": [-580, -382, -193, -41], "900 K": [-630, -432, -238, -65]}, "conductivity_over_relaxation_time_1e18_per_ohm_m_s": {"300 K": [0.04, 0.39, 3.9, 34], "600 K": [0.037, 0.37, 3.7, 32], "900 K": [0.034, 0.34, 3.4, 29]}, "fermi_level_above_the_conduction_band_bottom_eV": {"300 K": [-0.1, -0.03, 0.04, 0.23], "600 K": [-0.25, -0.13, 0.0, 0.21], "900 K": [-0.43, -0.25, -0.06, 0.19]}, "conductivity_mass_in_electron_masses": {"300 K": [0.71, 0.71, 0.72, 0.84], "600 K": [0.75, 0.76, 0.77, 0.88], "900 K": [0.82, 0.82, 0.83, 0.96]}, "seebeck_mass_in_electron_masses": {"300 K": [1.5, 1.5, 1.5, 1.5], "600 K": [1.5, 1.5, 1.5, 1.5], "900 K": [1.5, 1.5, 1.5, 1.4]}, "highest_power_factor_over_relaxation_time_1e10_W_per_m_K2_s": {"300 K": 11, "600 K": 28, "900 K": 43}, "doping_at_that_power_factor_per_cm3": {"300 K": 2e+20, "600 K": 4e+20, "900 K": 5e+20}, "seebeck_coefficient_at_that_power_factor_microvolt_per_K": {"300 K": -131, "600 K": -148, "900 K": -161}, "gap_of_these_bands_eV": 3.12}, "structure": {"cell": {"a": 12.519}, "sites": [["Ba", "24d", 0, 0.25, 0.25], ["Zr", "4a", 0, 0, 0], ["S", "8c", 0.25, 0.25, 0.25], ["S", "24e", 0.2103, 0, 0]], "relaxed_in": "r²SCAN+rVV10", "starting_structure": "a calculated one, made by putting other elements into a structure from the Materials Project or the Crystallography Open Database and relaxing it with the learned potential PET-OMat"}, "ground_state": {"method": "r²SCAN+rVV10", "program": "dft", "energy_above_hull_meV_per_atom": 46, "magnetic_order": "none"}, "notes_on_the_results": {"notes": ["The bands are r²SCAN's, corrected by a fit to HSE06's own levels at 33 k-points. Near the edges the fit misses a point that is left out of it by about 2 meV, on average.", "The bands have a gap of 3.12 eV, against a gap of 2.56 eV in r²SCAN with spin–orbit coupling.", "Within 0.3 eV of their bottom, the conduction bands have minima at Γ (one valley, shared by 3 bands)."]}, "run_times": {"this_property": ["r²SCAN single point, 2 runs (15 atoms): 5 s (3×3×3 k-mesh) and 10 s (5×5×5 k-mesh) on 4 vCPUs.", "r²SCAN single point with band energies, 2 runs (15 atoms, 3×3×3 k-mesh): 6 s (bands at 5 k-points) and 14 s (bands at 22 k-points) on 4 vCPUs.", "r²SCAN+SOC single point with band energies, 4 runs (15 atoms, 3×3×3 k-mesh): from 10 s (bands at 3 k-points) to 48 s (bands at 53 k-points) on 16 vCPUs (Intel Xeon), summing to 92 s.", "Gaussian-process model of a hybrid's correction to the bands, 3 runs: 1 s each on 4 vCPUs (Intel Xeon), summing to 3 s.", "HSE06+SOC single point with band energies, 2 runs (15 atoms, 2×2×2 k-mesh, light settings): 2.0 min (bands at 18 k-points) and 3.4 min (bands at 12 k-points) on 16 vCPUs.", "BoltzTraP2, band interpolation and Boltzmann transport (15 atoms, 19 bands, 36 irreducible k-points): 4 s on 4 vCPUs (Intel Xeon).", "BoltzTraP2, band interpolation and search for valleys (15 atoms, 19 bands, 36 irreducible k-points): 2 s on 4 vCPUs (Intel Xeon).", "Together these used 1.9 vCPU-hours."]}}